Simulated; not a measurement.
{"formula": "Sn2(PO4)Cl", "space_group": "Ama2", "property": "effective masses", "method": {"name": "r²SCAN without spin–orbit coupling or phonons, as the bare bands' conductivity masses, averaged over each edge's carriers at 300 K", "program": "The DFT code and BoltzTraP2 26.3.1", "known_error": "In our tests against HSE06 with spin–orbit coupling, r²SCAN's mean masses were 8% off for the electrons of 12 semiconductors and 13% off for the holes of nine, which were mostly too light."}, "notes": ["A carrier's mass is the harmonic mean over directions.", "The distance to the next band is the least at one k-point, among the states within 0.1 eV of the edge.", "Spin–orbit coupling on its heavy atoms can change the masses markedly.", "Coordinates of k are in the reciprocal axes of the conventional cell.", "The remaining notes are on the crystal's structure and ground state.", "The gap in r²SCAN is typically 20 to 30% too narrow, by our tests."], "structure": {"cell": {"a": 13.34, "b": 8.904, "c": 4.81}, "sites": [["Sn", "8c", 0.111, 0.1964, 0], ["P", "4b", 0.25, 0.3658, 0.4838], ["O", "4b", 0.25, 0.0404, 0.977], ["O", "4b", 0.25, 0.3133, 0.1748], ["O", "8c", 0.1546, 0.3076, 0.6228], ["Cl", "4a", 0, 0, 0.5882]], "relaxed_in": "r²SCAN", "starting_structure": "a calculated one from the Materials Project"}, "values": {"electron_mass_mₑ": 0.62, "electron_masses_by_direction_mₑ": {"along b": 0.5, "along a": 0.7, "along c": 0.7}, "electron_density_of_states_mass_mₑ": 1.1, "effective_density_of_conduction_states_at_300_K_per_cm3": 2.8e+19, "conduction_bottom_at": "zone-boundary point k = (0, 0.5, 0.5)", "distance_to_the_next_conduction_band_eV": 0.6, "hole_mass_mₑ": 0.73, "hole_masses_by_direction_mₑ": {"along b": 0.48, "along c": 0.84, "along a": 1.2}, "hole_density_of_states_mass_mₑ": 0.78, "effective_density_of_valence_states_at_300_K_per_cm3": 1.7e+19, "valence_top_at": "zone-boundary point k = (0, 1, 0)", "distance_to_the_next_valence_band_eV": 0.2}, "ground_state": {"method": "r²SCAN", "program": "dft", "energy_above_hull_meV_per_atom": 0, "magnetic_order": "none"}, "run_times": {"this_property": ["r²SCAN single point with band energies, 6 runs (16 atoms, 30 k-points): from 10 s (bands at 48 k-points) to 41 s (bands at 320 k-points) on 16 vCPUs (AMD EPYC), summing to 2.5 min.", "BoltzTraP2, band interpolation and Boltzmann transport (16 atoms, 4 bands, 579 irreducible k-points): 31 s on 4 vCPUs (AMD EPYC).", "Together these used 43 vCPU-minutes."]}}